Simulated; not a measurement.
{"formula": "VMo8", "space_group": "I4/mmm", "property": "orbital make-up of the electronic states", "method": {"name": "r²SCAN, with Löwdin's projections of the states", "program": "our DFT code", "known_error": "In our tests on 61 crystals, our DFT code and VASP agreed within 0.05 eV on a centre and 1 point on a share nine times in ten, but another choice of orbitals often changes a share by 10 to 60% of itself, and typically moves a centre by 0.1 eV, or by 0.3 for an early metal's d and 0.7 for a metal's p."}, "notes": ["Our DFT code projects the states on free atoms' orbitals, made orthogonal by Löwdin's method, and our own script averages over energy, so counts and shares are approximate.", "A shell's centre is the mean energy of the middle 80% of its filled states, over all its element's atoms, and its marks are the means around their 10% and 90% points. Its count includes its share of the bonds, so a formally empty shell has one too.", "Energies are from the Fermi level, and states are counted down to −17 eV. A shell may have gaps between its marks, so its centre is a mean and needn't be a level. Weight in a distant band can pull a mark far out, and the centre too.", "Densities of states are of both spins, and are converged to about 5%, except beside narrow peaks and in dips. Those at the Fermi level are averaged over about 0.1 eV, so beside a steep edge they take in its tail.", "The rest of the states lies in shells that aren't named, such as most elements' outer s, or in no orbital, as between the atoms. Most metals' empty p shells aren't projected on, so their neighbours' counts and shares take in part of that weight."], "values": {"filled_shells": {"V 3d": {"electrons_per_atom": 3.8, "centre_eV": -1.94, "lower_mark_eV": -3.9, "upper_mark_eV": -0.6}, "Mo 4d": {"electrons_per_atom": 5.2, "centre_eV": -2.85, "lower_mark_eV": -4.6, "upper_mark_eV": -1.1}}, "states_at_the_fermi_level_per_eV_per_atom": 0.46, "mean_states_per_eV_per_atom_in_ranges_from_the_fermi_level": {"−1.5 to 0 eV": 0.78, "−0.3 to 0 eV": 0.49, "0 to 0.3 eV": 0.55, "0 to 1.5 eV": 0.9}, "shares_at_the_fermi_level_percent": {"Mo 4d": 73, "V 3d": 13, "the rest": 15}, "states_at_the_fermi_level_per_eV_per_atom_of_its_element": {"V 3d": 0.52, "Mo 4d": 0.37}}, "structure": {"cell": {"a": 9.396, "c": 3.135}, "sites": [["V", "2a", 0, 0, 0], ["Mo", "8h", 0.3345, 0.3345, 0], ["Mo", "8i", 0.3319, 0, 0]], "relaxed_in": "r²SCAN", "starting_structure": "a calculated one from the Open Quantum Materials Database"}, "ground_state": {"method": "r²SCAN", "program": "our DFT code", "energy_above_hull_meV_per_atom": 5, "magnetic_order": "none"}, "notes_on_the_results": {"notes": ["Within 1.5 eV of the Fermi level the density of states, per eV and atom and averaged over about 0.1 eV, is highest (1.55) at the lower end of that range. Within 1.5 eV of the Fermi level it is lowest (0.46) at the Fermi level."]}, "run_times": {"this_property": ["Our DFT code, r²SCAN single point with density of states (9 atoms, 12×12×12 k-mesh, 22×22×22 k-mesh for the density of states): 42 s on 16 vCPUs (AMD EPYC)."]}}